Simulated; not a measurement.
{"formula": "NiCr2GeO6", "space_group": "R3", "property": "phonon spectrum", "method": {"name": "harmonic phonons by finite displacements in r²SCAN+U", "program": "The DFT code for the forces and phonopy 4.13 for the interpolation, with our own scripts for the force constants and sums", "known_error": "In our tests of r²SCAN on magnetic insulators, mostly with a U, the highest optical frequency at Γ, without any longitudinal shift, was typically 1% from the measured one and at worst 35% (17 crystals), and the entropy, which lacks the spins' part, up to 22% too low (4)."}, "notes": ["The force constants are from frozen waves at 4 distinct wavevectors, on a superlattice that is at least 9 Å across.", "The LO–TO splitting is from Born charges and ε∞ found by perturbation theory with PBEsol+U, on the crystal as relaxed in PBEsol+U, with a U of 2.8 eV on Cr and 6.2 eV on Ni, so the longitudinal modes and the highest frequency are less sure than the rest.", "The optical frequencies at Γ are without the shift of the longitudinal modes.", "On a superlattice under 10 Å across the displacements may be off by 5% or more, since it has few of the long waves on which they rest.", "The sums over the modes are given whether or not the crystal survives to each temperature, and leave out anharmonicity, thermal expansion and the spins' part.", "The forces are those of its calculated ferrimagnetic order at 0 K.", "An instability between the calculated wavevectors could be missed, as could a weak one to a uniform strain.", "The Debye temperature is that of a Debye spectrum with the same mean frequency, and can lie far from the usual one, which rests on the sound waves.", "The dispersion's lines are in the reciprocal axes of the conventional cell, and run from Γ up to the wave that doubles the primitive cell. A point with * is interpolated, which is least sure for the lowest branches, and can make a real mode imaginary. At ζ = 0 the longitudinal modes have their shift for that direction. On a superlattice under 10 Å across, a low mode with * can be off by half or more, as one was in our test of HfVGe.", "Wavevectors q are in the reciprocal axes of the conventional cell.", "The remaining notes are on the crystal's structure and ground state.", "In our tests on oxides, the gap in r²SCAN with a U missed measured ones by 0.5 eV on average, and was about as often too wide as too narrow.", "r²SCAN+U can choose the wrong magnetic order, or give one to a crystal that really has none."], "values": {"has_imaginary_modes": false, "highest_frequency_cm-1": 715, "optical_frequencies_at_gamma_cm-1": [202, 244, 244, 261, 291, 291, 343, 343, 368, 368, 375, 409, 430, 430, 463, 498, 498, 509, 519, 519, 562, 590, 590, 644, 644, 651, 686], "highest_longitudinal_frequency_at_gamma_cm-1": 699, "frequencies_at_zone_boundary_cm-1": {"q = (0, 1/2, 1)": [148, 167, 187, 197, 208, 228, 243, 252, 275, 305, 330, 362, 369, 395, 408, 430, 442, 454, 493, 517, 530, 540, 547, 579, 593, 614, 637, 663, 673, 697], "q = (0, 0, 3/2)": [151, 151, 168, 168, 198, 223, 262, 302, 302, 318, 344, 344, 391, 391, 406, 419, 419, 456, 503, 503, 521, 521, 582, 594, 594, 634, 638, 638, 687, 715], "q = (1/2, 0, 1/2)": [153, 158, 162, 176, 209, 220, 280, 285, 304, 313, 336, 352, 358, 368, 389, 428, 454, 464, 492, 499, 521, 528, 547, 575, 594, 612, 660, 666, 687, 702]}, "dispersion_cm-1": {"(ζ, 0, 0)": {"ζ = 0": [0, 0, 0, 202, 244, 245, 261, 291, 293, 343, 344, 368, 372, 375, 409, 430, 434, 463, 498, 498, 509, 519, 562, 579, 590, 640, 644, 651, 686, 697], "ζ = 3/4*": [130, 140, 188, 201, 208, 211, 256, 272, 295, 334, 339, 350, 375, 382, 394, 426, 446, 454, 502, 508, 519, 531, 565, 582, 600, 611, 642, 657, 685, 704], "ζ = 3/2": [148, 167, 187, 197, 208, 228, 243, 252, 275, 305, 330, 362, 369, 395, 408, 430, 442, 454, 493, 517, 530, 540, 547, 579, 593, 614, 637, 663, 673, 697]}, "(ζ, ζ, 0)": {"ζ = 0": [0, 0, 0, 202, 244, 245, 261, 291, 293, 343, 344, 368, 372, 375, 409, 430, 434, 463, 498, 498, 509, 519, 562, 579, 590, 640, 644, 651, 686, 697], "ζ = 1/3*": [163, 171, 177, 181, 199, 217, 242, 278, 302, 317, 336, 348, 361, 382, 389, 434, 452, 462, 501, 508, 523, 531, 551, 556, 596, 612, 655, 669, 679, 699], "ζ = 1/2": [148, 167, 187, 197, 208, 228, 243, 252, 275, 305, 330, 362, 369, 395, 408, 430, 442, 454, 493, 517, 530, 540, 547, 579, 593, 614, 637, 663, 673, 697]}, "(0, 0, ζ)": {"ζ = 0": [0, 0, 0, 203, 244, 244, 272, 291, 291, 343, 343, 368, 368, 400, 411, 430, 430, 466, 498, 498, 519, 519, 561, 590, 590, 635, 644, 644, 681, 699], "ζ = 3/4*": [87, 87, 142, 205, 217, 217, 262, 290, 299, 349, 351, 365, 366, 386, 406, 419, 433, 464, 495, 501, 522, 522, 572, 590, 593, 634, 637, 645, 683, 709], "ζ = 3/2": [151, 151, 168, 168, 198, 223, 262, 302, 302, 318, 344, 344, 391, 391, 406, 419, 419, 456, 503, 503, 521, 521, 582, 594, 594, 634, 638, 638, 687, 715]}}, "density_of_states": {"bin_width_cm-1": 40, "percent_of_modes": [0, 0, 1, 4, 8, 7, 6, 6, 9, 9, 5, 6, 8, 8, 7, 4, 7, 6]}, "mean_frequency_cm-1": 416, "mean_frequency_by_element_cm-1": {"Ni": 229, "Cr": 326, "Ge": 278, "O": 500}, "debye_temperature_of_the_mean_frequency_K": 798, "widest_gap_cm-1": 19, "branch_groups": [{"branches": 18, "range_cm-1": [0, 467], "kinetic_energy_percent": {"O": 39, "Cr": 29, "Ni": 16, "Ge": 15}}, {"branches": 11, "range_cm-1": [486, 687], "kinetic_energy_percent": {"O": 91}}, {"branches": 1, "range_cm-1": [697, 715], "kinetic_energy_percent": {"O": 89}}], "zero_point_energy_meV_per_atom": 77.3, "vibrational_free_energy_meV_per_atom": {"50 K": 77, "100 K": 77, "200 K": 72, "298 K": 60, "600 K": -9, "1000 K": -155}, "vibrational_entropy_J_per_K_mol_atoms": {"50 K": 0.3, "100 K": 2.1, "200 K": 8.1, "298 K": 14.3, "600 K": 28.7, "1000 K": 40.7}, "isochoric_heat_capacity_J_per_K_mol_atoms": {"50 K": 1.0, "100 K": 4.9, "200 K": 12.9, "298 K": 17.8, "600 K": 22.7, "1000 K": 24.1}, "isochoric_specific_heat_at_298_K_J_per_g_K": 0.536, "mean_on_site_force_constant_N_per_m": {"Ni": 207, "Cr": 375, "Ge": 403, "O": 254}, "rms_displacement_along_one_axis_at_298_K_Å": {"Ni": 0.06, "Cr": 0.052, "Ge": 0.052, "O": 0.063}, "rms_displacement_along_one_axis_at_0_K_Å": {"Ni": 0.038, "Cr": 0.035, "Ge": 0.032, "O": 0.049}, "rms_displacement_by_axis_at_298_K_Å": {"Ni": {"c": 0.064, "perpendicular to c": 0.058}, "Cr": {"c": 0.053, "perpendicular to c": 0.051}, "Ge": {"c": 0.053, "perpendicular to c": 0.051}, "O": {"c": 0.065, "perpendicular to c": 0.061}}}, "structure": {"cell": {"a": 4.976, "c": 13.542}, "sites": [["Ni", "3a", 0, 0, 0], ["Cr", "3a", 0, 0, 0.2026], ["Cr", "3a", 0, 0, 0.704], ["Ge", "3a", 0, 0, 0.505], ["O", "9b", 0.0104, 0.357, 0.7755], ["O", "9b", 0.045, 0.6753, 0.2689]], "relaxed_in": "r²SCAN+U (U = 2.4 eV on Ni and 1 eV on Cr)", "starting_structure": "a calculated one from the Alexandria database"}, "ground_state": {"method": "r²SCAN+U", "program": "dft", "energy_above_hull_meV_per_atom": 25, "magnetic_order": "ferrimagnetic"}, "notes_on_the_results": {"notes": ["The zone's boundary is listed only where a wave doubles the cell. The softest mode there has 29% of its kinetic energy on Ni, 26% on Cr, 24% on Ge and 21% on O. Ni moves furthest."]}, "run_times": {"this_property": ["r²SCAN+U single point (10 atoms, 200 k-points, spin-polarised): 23 s on 4 vCPUs (AMD EPYC).", "r²SCAN+U single point, 92 runs (spin-polarised): from 13 s (10 atoms, 200 k-points) to 36 s (20 atoms, 100 k-points) on 16 vCPUs (AMD EPYC), summing to 39 min.", "PBEsol+U single point, 2 runs (10 atoms, spin-polarised): 9 s (98 k-points) and 24 s (432 k-points) on 4 vCPUs (AMD EPYC).", "PBEsol+U relaxation (10 atoms, 98 k-points, spin-polarised, 5 steps): 15 s on 4 vCPUs (AMD EPYC).", "PBEsol+U single point with band energies (10 atoms, 432 k-points, bands at 113 k-points, spin-polarised): 13 s on 16 vCPUs (AMD EPYC).", "PBEsol+U single point with band energies, 2 runs (10 atoms, 432 k-points, spin-polarised): 23 s (bands at 15 k-points) and 28 s (bands at 37 k-points) on 4 vCPUs (AMD EPYC).", "PBEsol+U DFPT permittivity and Born charges with their ground state (10 atoms, 196 k-points, further k-points of its own for the field's response, spin-polarised): 23 s on 16 vCPUs (AMD EPYC).", "phonopy, phonon spectrum and thermal properties from given force constants (10 atoms): 5 s on 4 vCPUs (AMD EPYC).", "phonopy, phonon density of states from given force constants (10 atoms): 3 s on 4 vCPUs (AMD EPYC).", "phonopy, phonon dispersion from given force constants (10 atoms): 1 s on 4 vCPUs (AMD EPYC).", "Together these used 11 vCPU-hours."]}}